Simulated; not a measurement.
{"formula": "Sr2P6O17", "space_group": "P2_1", "property": "point defect", "of": {"defect": "Na on Sr's site", "site": ["Sr", "2a", 0.19, 0, 0.3784]}, "method": {"name": "r²SCAN supercell at one k-point, searched from several starting structures in PBEsol, corrected for its size, and set against HSE06's band edges", "program": "VASP 6.6.1, with our DFT code for the band edges and the permittivity, and pydefect 0.10.1 for the correction", "known_error": "Twenty-four acceptors' levels were 0.26 eV from measured ones on average, and mostly too deep; formation energies were 0.5 eV off for Schottky and Frenkel pairs, nearly all in halides, and a like calculation of neutral oxygen vacancies was 0.8 eV off."}, "notes": ["Only the nearest neighbours are listed, so longer bonds may be left out.", "The remaining notes are on the crystal's structure and ground state.", "The gap in r²SCAN is typically 20 to 30% too narrow, by our tests."], "caution": "Some of these results are doubtful; see the notes after them.", "values": {"stable_charges": null, "transition_levels": null, "formation_energy_with_fermi_level_at_valence_band_top_eV": null, "formation_energy_with_fermi_level_in_mid_gap_eV": null}, "structure": {"cell": {"a": 7.189, "b": 13.318, "c": 7.204, "beta": 105.33}, "sites": [["Sr", "2a", 0.19, 0, 0.3784], ["Sr", "2a", 0.2155, 0.7143, 0.6716], ["P", "2a", 0.0134, 0.7799, 0.1016], ["P", "2a", 0.2425, 0.4595, 0.0228], ["P", "2a", 0.2592, 0.4911, 0.4466], ["P", "2a", 0.318, 0.2695, 0.4985], ["P", "2a", 0.3243, 0.9666, 0.8817], ["P", "2a", 0.34, 0.1811, 0.8839], ["O", "2a", 0.079, 0.8212, 0.3], ["O", "2a", 0.0946, 0.552, 0.4727], ["O", "2a", 0.1238, 0.1846, 0.8908], ["O", "2a", 0.1443, 0.5239, 0.8617], ["O", "2a", 0.1464, 0.7505, 0.9882], ["O", "2a", 0.1521, 0.3537, 0.031], ["O", "2a", 0.1693, 0.1924, 0.4134], ["O", "2a", 0.2064, 0.3754, 0.4618], ["O", "2a", 0.2269, 0.979, 0.0359], ["O", "2a", 0.2553, 0.5065, 0.2223], ["O", "2a", 0.2469, 0.9033, 0.7091], ["O", "2a", 0.3517, 0.076, 0.7856], ["O", "2a", 0.3634, 0.2614, 0.7338], ["O", "2a", 0.4564, 0.5155, 0.5623], ["O", "2a", 0.455, 0.435, 0.0198], ["O", "2a", 0.479, 0.1921, 0.0709], ["O", "2a", 0.4942, 0.7748, 0.5459]], "relaxed_in": "r²SCAN", "starting_structure": "a measured one from the Crystallography Open Database"}, "ground_state": {"method": "r²SCAN", "program": "our DFT code", "energy_above_hull_meV_per_atom": 0, "magnetic_order": "none"}, "notes_on_the_results": {"notes": ["Charges from +3 to −1 were calculated, in a supercell of 100 atoms whose images lie 8.7 Å apart. There, at one mean-value k-point, away from Γ, VASP relaxed 18 defect structures with PBEsol, and then, with r²SCAN, the best at each charge that the defect held. A relaxation stops, often at its first step in the second functional, once it is predicted to gain under 4 meV more in the first or 8 meV in the second, and that gain is counted. One that runs out of steps may have up to 50 meV left. The size correction (after Kumagai and Oba) uses a static permittivity of 5.6 to 7.1 by axis. Of two sites it is on the one that is lowest at a charge of −1, by 0.13 eV in PBEsol. Its other charges were started only there, and on another site its levels may differ.", "The band edges are HSE06's, by our DFT code, 7.5 eV apart. Aligned by the mean electrostatic potential, HSE06's valence-band top lies 0.85 eV below r²SCAN's, and its conduction-band bottom 0.37 eV above r²SCAN's, whose gap is 6.26 eV with the supercell's settings. Unless it is said below, a deep level stays put while those edges move, so its depth changes by that edge's shift.", "The defect's levels aren't settled, since at a charge of +2 a run didn't finish or didn't settle.", "The study goes on without counting those runs of the defect, so none of the numbers below is settled. As the Fermi level rises through the gap, the defect's charge goes from 0 to −1. (0/−1) lies 2.05 eV above the valence-band top and 5.44 eV below the conduction-band bottom: its hole traps itself on a single O (one with 1 Na and 1 P neighbours). That comes from the closed shell's own orbital, counted from the band edge, which avoids the self-interaction that spreads such a carrier. This level moves with that edge, so HSE06's shift is no part of its depth.", "At a charge of −1, it has 7 O at 2.38 to 2.79 Å, where Sr had 7 O at 2.47 to 2.64 Å. At a charge of 0 the defect has the trapped hole. 74% of its orbital is on one O, with 20% on another O nearby. The first O's bond to P, of 1.47 Å, lengthens by 0.08 Å, and its bond to Na, of 2.38 Å, lengthens by 0.29 Å.", "Formation energy, not settled: −0.62 eV with the Fermi level in mid-gap (1.07 eV at the valence-band top and −4.37 eV at the conduction-band bottom), under the conditions of growth that favour the defect most, with chemical potentials, counted from the elements at 0 K, of −4.10 eV for Na and −8.82 eV for Sr, in equilibrium with O₂ gas at 1000 K and 1 bar, solid P₂O₅ from the Materials Project and solid Na₂SrP₄O₁₂ from the Materials Project. Where the energy is below zero, the defect would form until it had moved the Fermi level.", "At a charge of 0 the defect can capture an electron from the conduction-band bottom, which frees 5.44 eV. Its luminescence isn't settled, since its levels aren't, so these numbers are only for information. The atoms then move, by 3.3 amu^½ Å in mass-weighted distance, and give 1.57 eV to phonons, so the emission peaks at 3.87 eV. Of that relaxation, 0.39 eV is the correction for the cell's size, mostly for the ions' polarisation beyond it. The motion and its forces are only those within the cell. By the forces that set off that motion, the phonons' mean energy is 92 meV, and so the Huang–Rhys factor is 17. That makes the band 0.89 eV wide at half its height in the cold, and 0.92 eV at 300 K. The two states' parabolas cross 2.4 eV up, which is the classical barrier to capture without light. Any error in HSE06's gap passes into these energies.", "At a charge of +2 at least one starting structure didn't settle, or rearranged the whole cell, and is left out."]}, "run_times": {"this_property": ["Our DFT code, r²SCAN single point (50 atoms, 20 k-points): 15 s on 16 vCPUs (AMD EPYC).", "Our DFT code, HSE06 single point with band energies (50 atoms, 12 k-points, bands at 1 k-point): 4.1 min on 32 vCPUs (AMD EPYC).", "Our DFT code, r²SCAN single point with band energies (50 atoms, 32 k-points, bands at 4 k-points): 25 s on 16 vCPUs (AMD EPYC).", "Our DFT code, r²SCAN DFPT Γ-point phonons, permittivity and Born charges with their ground state (50 atoms, 20 k-points, further k-points of its own for the field's response): 7.2 min on 16 vCPUs (AMD EPYC).", "pydefect, finite-size charge corrections, 29 runs: 2 to 5 s each on 4 vCPUs, summing to 96 s.", "Its runs, timed or not, include those on the perfect crystal, and any on an element, but not those behind its hull of competing phases."]}}